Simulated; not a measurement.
{"formula": "LuTiSi", "space_group": "P4/nmm", "property": "Bader charges", "method": {"name": "r²SCAN, with Bader's analysis of the density", "program": "our DFT code", "known_error": "In our tests on over 100 crystals, our DFT code's and VASP's mean charges of an element differed by 0.01 e in the median, and by about 0.3 e at most, in perchlorates, where our DFT code's match a calculation with all the electrons."}, "notes": ["A Bader charge is not an oxidation state: in a salt it's usually smaller, and in an alloy it also counts how the atoms share the space.", "Our own script averages the atoms' charges, and gives any maximum of the density on a bond between two like atoms of a non-metal or metalloid to those atoms.", "Electrons between the atoms, as in an electride, count as an atom's unless the density has a maximum there.", "The remaining notes are on the crystal's structure and ground state.", "r²SCAN can give a metal moments that are too large, or that the real one lacks, and can choose the wrong order."], "structure": {"origin_choice": 2, "cell": {"a": 3.96, "c": 7.437}, "sites": [["Lu", "2c", 0.25, 0.25, 0.3481], ["Ti", "2a", 0.75, 0.25, 0], ["Si", "2c", 0.25, 0.25, 0.753]], "relaxed_in": "r²SCAN", "starting_structure": "a calculated one from the Materials Project"}, "values": {"mean_charges_e": {"Lu": 1.47, "Ti": 0.82, "Si": -2.29}, "mean_basin_volumes_Å3": {"Lu": 16.3, "Ti": 13.4, "Si": 28.7}}, "ground_state": {"method": "r²SCAN", "program": "our DFT code", "energy_above_hull_meV_per_atom": 0, "magnetic_order": "ferromagnetic"}, "run_times": {"this_property": ["Our DFT code, r²SCAN single point with Bader charges (6 atoms, 1,024 k-points, spin-polarised): 72 s on 4 vCPUs (AMD EPYC)."]}}